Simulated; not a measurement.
{"formula": "Cu3Sn", "space_group": "Cmcm", "property": "a calculation that gave no result", "of": {"calculation": "a swap", "settings": {"elements": "metals"}}, "method": {"name": "a swap, for the crystal as relaxed in r²SCAN", "program": "dft"}, "notes": ["The remaining notes are on the crystal's structure and ground state.", "r²SCAN puts grey tin, the reference for Sn, about 0.1 eV per atom too far below white tin, the metal (against the real difference in Mehl et al., arXiv:2010.07168). So a metal's formation energy can be about 0.1 eV too high for each Sn atom, as our fit to measured intermetallics also finds, with a wide scatter. That changes its energy above the hull only where elemental Sn is a competing phase."], "structure": {"cell": {"a": 5.496, "b": 47.866, "c": 4.269}, "sites": [["Cu", "4c", 0, 0.0301, 0.25], ["Cu", "4c", 0, 0.1291, 0.25], ["Cu", "4c", 0, 0.2295, 0.25], ["Cu", "4c", 0, 0.3298, 0.25], ["Cu", "4c", 0, 0.4306, 0.25], ["Cu", "8g", 0.2366, 0.9843, 0.25], ["Cu", "8g", 0.2429, 0.5843, 0.25], ["Cu", "8g", 0.2451, 0.6845, 0.25], ["Cu", "8g", 0.2464, 0.7846, 0.25], ["Cu", "8g", 0.2486, 0.8845, 0.25], ["Sn", "4c", 0, 0.534, 0.25], ["Sn", "4c", 0, 0.6345, 0.25], ["Sn", "4c", 0, 0.7346, 0.25], ["Sn", "4c", 0, 0.8344, 0.25], ["Sn", "4c", 0, 0.9335, 0.25]], "relaxed_in": "r²SCAN", "starting_structure": "a measured one from the Crystallography Open Database"}, "ground_state": {"method": "r²SCAN", "program": "dft", "energy_above_hull_meV_per_atom": 31, "magnetic_order": "none"}, "notes_on_the_results": {"notes": ["It was stopped before it finished."]}, "run_times": {"this_calculation": ["Choice of a supercell: 2 s on 16 vCPUs (AMD EPYC).", "The learned potential PET-OMat, relaxations of a supercell with an antisite pair (160 atoms, 47 defect positions): 3.5 min on 16 vCPUs (Intel Xeon).", "r²SCAN relaxation in a fixed cell, 47 runs (160 atoms, 9 k-points): from 29 min (4 steps) to 3.7 h (5 steps) on 16 vCPUs, summing to 84 h.", "r²SCAN single point, 19 runs: from 2.1 min (40 atoms, 300 k-points) to 3.5 h (160 atoms, 9 k-points, spin-polarised) on 16 vCPUs, summing to 41 h.", "r²SCAN single point (40 atoms, 36 k-points): 2.8 min on 4 vCPUs (Intel Xeon).", "r²SCAN single point, 31 runs (160 atoms, 9 k-points, spin-polarised): 18 to 71 min each on 32 vCPUs, summing to 18 h.", "Together these used 2575 vCPU-hours."]}}